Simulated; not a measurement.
{"formula": "GdCuAl2", "space_group": "Cmmm", "property": "electric field gradients and quadrupole couplings", "method": {"name": "r²SCAN", "program": "dft", "known_error": "In our tests on 74 crystals, none a known magnet or with a U, 83 quadrupole couplings lay typically 10% from the measured ones, but small ones can be far off, and in four salts with nearly degenerate d orbitals Fe's Mössbauer splittings were mostly 1.6 to 3 times too large."}, "notes": ["The gradients are for atoms at rest. Vzz is the tensor's principal value of largest size. A coupling is the size of eQVzz/h, for the isotope's tabulated quadrupole moment Q (Stone, IAEA, INDC(NDS)-0833, 2021). A site's number counts its element's sites in the structure's order.", "Spin–orbit coupling is left out, which can move the gradients at and beside Gd. In our tests it moved some heavy elements' by next to nothing, and Bi's in Bi₂Se₃ by over half.", "The gradient at Gd is less sure than the known error says: in our tests on three metals, Gd's was 0.4 to 1.6 times the measured one.", "The gradients are those of the magnetic state, whose order, uneven filling of the orbitals or slight distortion can give a site a gradient or an asymmetry that the structure's symmetry forbids. Where it makes a site's atoms differ, the largest is given. An NQR line leaves out the hyperfine field of that order, which would split it.", "The remaining notes are on the crystal's structure and ground state.", "r²SCAN can choose the wrong magnetic order in a metal."], "caution": "Some of these results are doubtful; see the notes after them.", "structure": {"cell": {"a": 4.235, "b": 17.772, "c": 4.083}, "sites": [["Gd", "4i", 0, 0.3576, 0], ["Cu", "4j", 0, 0.0764, 0.5], ["Al", "2a", 0, 0, 0], ["Al", "2c", 0.5, 0, 0.5], ["Al", "4j", 0, 0.2107, 0.5]], "relaxed_in": "r²SCAN", "starting_structure": "a calculated one from the Open Quantum Materials Database"}, "values": {"sites": {"Gd": {"Vzz_1e21_V_per_m2": 5.06, "asymmetry": 0.4, "isotope": "155Gd", "quadrupole_coupling_size_MHz": 156, "highest_NQR_line_MHz": 79.8}, "Cu": {"Vzz_1e21_V_per_m2": -0.63, "asymmetry": 0.82, "Vzz_axis": "along c", "isotope": "63Cu", "quadrupole_coupling_size_MHz": 3.35, "highest_NQR_line_MHz": 1.85}, "Al1": {"Vzz_1e21_V_per_m2": 2.86, "asymmetry": 0.25, "isotope": "27Al", "quadrupole_coupling_size_MHz": 10.1, "highest_NQR_line_MHz": 3.0}, "Al2": {"Vzz_1e21_V_per_m2": 2.27, "asymmetry": 0.08, "isotope": "27Al", "quadrupole_coupling_size_MHz": 8.06, "highest_NQR_line_MHz": 2.42}, "Al3": {"Vzz_1e21_V_per_m2": 2.37, "asymmetry": 0.07, "isotope": "27Al", "quadrupole_coupling_size_MHz": 8.39, "highest_NQR_line_MHz": 2.51}}}, "ground_state": {"method": "r²SCAN", "program": "dft", "energy_above_hull_meV_per_atom": 44, "magnetic_order": "antiferromagnetic"}, "notes_on_the_results": {"notes": ["At Cu, a coarser mesh of k-points changes the gradient by 12%.", "By Löwdin's projections, Cu's d orbitals hold 9.69 electrons, and dxy + dx²−y² − (dxz + dyz)/2 − dz² is 0.00, with z along the axis of Vzz. These counts move charge from anions to cations, so they compare only between sites with like neighbours, and to about 0.03 electron. A positive imbalance makes Vzz more positive, but uneven p orbitals, which aren't counted, often outweigh it.", "At Gd, Al1, Al2 and Al3, a coarser mesh of k-points may change the gradient by up to a quarter, or by 0.04 × 10²¹ V/m² where it is small.", "Where the asymmetry is near 1, Vzz's sign and axis say little.", "The remaining notes are on the crystal's structure and ground state.", "Another structure of this formula, one built by analogy with a form of PrAgAl₂, in space group R-3m, lies 31 meV per atom below the crystal."]}, "run_times": {"this_property": ["r²SCAN single point with electric field gradients, 2 runs (16 atoms, spin-polarised): 65 s (270 k-points) and 80 s (600 k-points) on 16 vCPUs (Intel Xeon).", "r²SCAN single point (16 atoms, 270 k-points, spin-polarised): 62 s on 16 vCPUs (Intel Xeon).", "Together these used 55 vCPU-minutes."]}}